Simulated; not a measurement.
{"formula": "ScNi4Sn", "space_group": "F-43m", "property": "plasma frequency and Fermi velocity", "method": {"name": "r²SCAN", "program": "The DFT code and BoltzTraP2 26.3.1", "known_error": "In our tests on 28 metals, its plasma frequencies missed the measured ones by 13% in the median and were mostly too high, most of all in the magnets Fe and FeSn, at 1.7 and 2.6 times the measured."}, "notes": ["BoltzTraP2 interpolated the bands from 104 irreducible k-points. The sums over the Fermi surface are at 300 K, without spin–orbit coupling. The plasma frequency is Drude's, unscreened. All electrons are taken to have one mean free path λ, which isn't calculated. Correlations that make electrons heavier are left out."], "structure": {"cell": {"a": 6.837}, "sites": [["Sc", "4a", 0, 0, 0], ["Ni", "16e", 0.625, 0.625, 0.625], ["Sn", "4c", 0.25, 0.25, 0.25]], "relaxed_in": "r²SCAN", "starting_structure": "a measured one from the Crystallography Open Database"}, "values": {"plasma_frequency_eV": 2.97, "rms_fermi_velocity_1e5_m_per_s": 2.66, "resistivity_times_mean_free_path_1e-16_ohm_m2": 15.6}, "ground_state": {"method": "r²SCAN", "program": "dft", "energy_above_hull_meV_per_atom": 0, "magnetic_order": "none"}, "run_times": {"this_property": ["r²SCAN single point with band energies, 3 runs (6 atoms, 8×8×8 k-mesh): from 6 s (bands at 45 k-points) to 35 s (bands at 320 k-points) on 4 vCPUs (AMD EPYC), summing to 49 s.", "BoltzTraP2, band interpolation and Boltzmann transport, 2 runs (6 atoms, 6 bands): 5 s (45 irreducible k-points) and 5 s (104 irreducible k-points) on 4 vCPUs (AMD EPYC).", "Together these used 3.9 vCPU-minutes."]}}